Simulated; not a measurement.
{"formula": "YTeSe", "space_group": "Immm", "property": "optical response and colour of a metal", "method": {"name": "r²SCAN+rVV10", "program": "dft", "known_error": "In our tests on 21 metals, its reflectance near 633 nm missed the measured one by 4 percentage points in the median, but by 19 to 28 in copper, TiN and AuAl₂, and in an earlier test by 38 in VN."}, "notes": ["The spectrum is that of independent particles, without local fields or spin–orbit coupling. The free electrons' damping isn't calculated, but taken as 0.1 eV. The transitions between bands are smeared by 0.1 eV, and their lifetimes, which would smooth peaks and dips, are left out.", "The lowest plasmon is taken as the first energy at which ε₁ rises through zero with an ε₂ under 2, or under 5 if that zero is sharp. The strongest peak of energy loss can lie far higher."], "caution": "Some of these results are doubtful; see the notes after them.", "values": {"unscreened_plasma_energy_of_free_electrons_eV": 4.16, "least_unscreened_plasma_energy_over_polarisations_eV": 0.34, "polarisation_of_plasmon_and_onset": "along b", "lowest_plasmon_eV": 2.52, "interband_onset_eV": 0.37, "width_of_clear_window_above_plasmon_eV": 0.0, "reflectance_percent": {"450 nm": 23, "550 nm": 36, "633 nm": 43, "650 nm": 43}, "permittivity_at_633_nm": {"ε1": 4.7, "ε2": 1.3}, "dip_in_reflectance": {"wavelength_nm": 470, "reflectance_percent": 22}, "interband_ε2": {"0.5 eV": 5.7, "0.75 eV": 2.9, "1 eV": 2.5, "1.25 eV": 2.1, "1.5 eV": 1.5, "2 eV": 1.1, "3 eV": 3.7, "5 eV": 9.2}, "colour_CIELAB": {"L*": 67, "a*": 3, "b*": 18, "C*": 18}, "sunlight_absorbed_by_an_opaque_piece_percent": 60, "daylight_through_a_10_nm_film_percent": 63, "width_of_hyperbolic_range_eV": 1.93, "absorption_of_a_small_sphere_in_water_um2_per_um3": {"400 to 700 nm": 14, "700 to 1350 nm": 2.1}, "mean_interband_ε2_from_800_to_2500_nm": 2.7}, "structure": {"cell": {"a": 4.15, "b": 5.757, "c": 13.859}, "sites": [["Y", "4i", 0, 0, 0.3452], ["Te", "4g", 0, 0.2475, 0], ["Se", "4j", 0.5, 0, 0.2109]], "relaxed_in": "r²SCAN+rVV10", "starting_structure": "a calculated one from the Alexandria database"}, "ground_state": {"method": "r²SCAN+rVV10", "program": "dft", "energy_above_hull_meV_per_atom": 28, "magnetic_order": "none"}, "notes_on_the_results": {"notes": ["A reflectance is a flat surface's at normal incidence, and the colour is that of its mirror reflection in daylight. They and ε are means over polarisations. The film is free-standing, and the sunlight is AM1.5G. The sphere is far smaller than the wavelength, and a value for a range is a mean over photon energy. The dip is the lowest clear local minimum from 390 to 750 nm, and its place is only rough.", "The crystal is so anisotropic that the film is calculated from the whole tensor of ε, and not from its mean. The film's value is the daylight that passes through flat grains which are much wider than the wavelength, averaged over all their orientations, for unpolarised light that falls face on. A single crystal 10 nm thick would pass 48 to 72%, depending on its orientation. A film whose grains are far smaller than its thickness would pass 65%, by Bruggeman's effective medium. We haven't tested either model of the grains against a measured film, and grains of a size between them can give a value outside both.", "The free electrons' plasma energy is 4.16 eV (1.9 along a, 6.9 along b and 0.3 along c). The plasmon is given for light polarised along b, where the crystal conducts best. With the transitions between bands, the lowest plasmon lies at 2.52 eV, where that polarisation's ε₁ rises through zero and ε₂, with the free electrons' part, is 1.7. By axis, the lowest plasmons are: none under 8 eV (a zero at 0.81 eV is too damped) along a, 2.52 eV along b and none under 8 eV along c.", "Up to 8 eV, the mean ε₂ of the transitions between bands has local peaks of 5.7 at 0.5 eV and 13 at 3.9 eV. For light polarised along b, the ε₂ of the transitions between bands first reaches 1 at 0.37 eV. It is over 1 at the plasmon, so no clear window, in which it would stay under 1, opens there.", "At 633 nm, by axis, ε is 9.0 + 0.76i along a, −5.8 + 2.6i along b and 11 + 0.57i along c. Depending on the polarisation, it reflects 25% along a, 75% along b and 29% along c, a contrast of 50 points.", "Between 0.5 and 5 eV, a small sphere of it in water absorbs with its most prominent peak at 2.14 eV, where its cross-section for each volume is 33 μm² per μm³ and ε is −3.4 + 2.4i for the polarisation that absorbs most. By 5 eV that cross-section has risen further, to 42. The sphere's plasmon needs ε₁ near −3.5 and a small ε₂.", "From 0.3 eV, the lowest energy that is looked at, to 2.23 eV the crystal is hyperbolic: ε₁ is negative for one polarisation and positive for another, and in both larger in size than ε₂. The loss matters least at 0.66 eV, where ε is −5.0 + 5.6i along a, −96 + 21i along b and 8.5 + 0.67i along c. Its upper end is set by the negative ε₁, and just beyond it ε is −2.3 + 2.4i along b.", "Its free electrons move almost only along one direction. Such a metal often opens a gap by a Peierls distortion, which needs a larger cell or less symmetry than the relaxation allows."]}, "run_times": {"this_property": ["r²SCAN+rVV10 single point with independent-particle optics (6 atoms, 432 k-points, 100 bands, k·p interpolation between the k-points): 93 s on 4 vCPUs (AMD EPYC)."]}}